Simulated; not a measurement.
{"formula": "Zr4Zn2O", "space_group": "C2/m", "property": "electron–phonon coupling and superconductivity", "method": {"name": "Harmonic phonons and their coupling to the electrons by linear response in r²SCAN, without spin–orbit coupling, and then the isotropic Eliashberg equations, with an assumed μ* of 0.13, the conventional value (arXiv:cond-mat/9604124), which we take at the phonons' root mean square energy", "program": "dft", "known_error": "In our tests on 39 superconductors it gave 0.3 to 5.5 times the measured transition temperature, and typically 1.3 times, on 20 its λ was typically 1.5 times the value inferred from experiment, and a few metals that hardly superconduct, or don't, got transitions of up to 12 K."}, "notes": ["The mesh of phonons stands for a supercell 11 Å wide. The electrons' smearing of 0.4 eV, with which the phonons were calculated, can hide a weak charge-density wave. For the sums over the Fermi surface, the phonons and their coupling were interpolated onto a much denser mesh.", "Spin fluctuations are left out, and if they are strong here they would lower the transition, or remove it.", "Our own script gets the gap at 0 K, which is Δ and not 2Δ, from the isotropic transition by Mitrović's fit, the coherence length from that gap, and the penetration depth from λ and the plasma energy, as means over directions for a crystal without defects."], "structure": {"cell": {"a": 11.202, "b": 3.385, "c": 7.944, "beta": 125.4}, "sites": [["Zr", "4i", 0.0971, 0, 0.3514], ["Zr", "4i", 0.3479, 0, 0.9464], ["Zn", "4i", 0.3782, 0, 0.3343], ["O", "2a", 0, 0, 0]], "relaxed_in": "r²SCAN", "starting_structure": "a calculated one from the Alexandria database"}, "values": {"electron_phonon_coupling_lambda": 0.81, "lambda_by_the_element_that_moves": {"Zr": 0.51, "Zn": 0.27, "O": 0.03}, "three_lowest_branches_share_of_lambda_percent": 37, "most_strongly_coupled_share_of_the_zone_that_gives_half_of_lambda_percent": 36, "superconducting_temperature_K": 6.3, "superconducting_temperature_at_other_mu_star_K": {"0.10": 8.0, "0.16": 4.8}, "superconducting_temperature_anisotropic_K": 6.8, "superconducting_temperature_by_mcmillans_formula_K": 6.6, "superconducting_temperature_by_allen_and_dynes_formula_K": 6.9, "superconducting_gap_meV": 0.99, "gap_spread_percent": 47, "london_penetration_depth_nm": 73, "coherence_length_nm": 37, "sommerfeld_coefficient_with_phonon_enhancement_mJ_per_K2_per_mol_of_formula_units": 26, "states_of_both_spins_at_fermi_level_per_eV_per_atom": 0.88, "plasma_energy_eV": 3.6, "root_mean_square_fermi_speed_1e6_m_per_s": 0.32, "coupling_weighted_logarithmic_mean_phonon_energy_meV": 14, "coupling_weighted_root_mean_square_phonon_energy_meV": 18, "lambda_times_mean_square_phonon_energy_meV2": 280, "phonon_energy_below_which_half_of_lambda_lies_meV": 15, "highest_phonon_energy_meV": 55}, "ground_state": {"method": "r²SCAN", "program": "dft", "energy_above_hull_meV_per_atom": 26, "magnetic_order": "none"}, "notes_on_the_results": {"notes": ["The anisotropic transition temperature is from equations that let the gap vary over the Fermi surface, and follow the density of states away from the Fermi level. At a quarter of that temperature, the middle 90% of the states at the Fermi level have gaps of 0.77 to 1.28 meV, a spread of 47% of their mean.", "With an eighth of the points on the mesh for the Fermi surface, λ comes out within 1%, and the transition within 0.1 K. The full mesh's density of states is within 3% of the converged one. The phonons' own mesh wasn't refined. At q = (0, 0, 0.5), q = (0.5, 0.5, 0) and q = (1, 0, −0.5) in the reciprocal axes of the cell that is given, where a distortion would double the primitive cell, the phonons are merely interpolated, so an instability there could be missed."]}, "run_times": {"this_property": ["r²SCAN single point, 2 runs (7 atoms): 6 s (81 k-points) and 42 s (756 k-points) on 4 vCPUs (Intel Xeon).", "r²SCAN relaxation (7 atoms, 300 k-points, 3 steps): 10 s on 4 vCPUs (AMD EPYC 9R45).", "r²SCAN DFPT electron–phonon coupling with its ground state, Boltzmann resistivity and Eliashberg equations (7 atoms, 432 k-points, 16-point q-mesh, 8,192-point fine k- and q-mesh): 86 min on 60 vCPUs (Intel Xeon).", "Together these used 86 vCPU-hours."]}}